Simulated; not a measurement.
{"formula": "C10H8CdN2O4S", "space_group": "P-42_1m", "property": "effective masses", "method": {"name": "r²SCAN+rVV10 without spin–orbit coupling or phonons, as the bare bands' conductivity masses, averaged over each edge's carriers at 300 K", "program": "The DFT code and BoltzTraP2 26.3.1"}, "notes": ["A carrier's mass is the harmonic mean over directions.", "The distance to the next band is the least at one k-point, among the states within 0.1 eV of the edge.", "Values are capped at 50 mₑ. A heavier mass is only rough, and the interpolation's noise can make it far too light.", "The remaining notes are on the crystal's structure and ground state.", "The gap in r²SCAN+rVV10 is typically 20 to 30% too narrow, by our tests."], "caution": "Some of these results are doubtful; see the notes after them.", "values": {"electron_mass_mₑ": 8.4, "electron_masses_by_direction_mₑ": {"in the ab plane": 7.2, "along c": 13}, "electron_density_of_states_mass_mₑ": 8.7, "effective_density_of_conduction_states_at_300_K_per_cm3": 6.4e+20, "conduction_bottom_at": "M", "distance_to_the_next_conduction_band_eV": 0.0, "hole_mass_mₑ": 2.0, "hole_masses_by_direction_mₑ": {"in the ab plane": 1.4, "along c": "over 50"}, "hole_density_of_states_mass_mₑ": 4.3, "effective_density_of_valence_states_at_300_K_per_cm3": 2.2e+20, "valence_top_at": "A", "distance_to_the_next_valence_band_eV": 0.0}, "structure": {"cell": {"a": 6.857, "c": 11.794}, "sites": [["N", "2c", 0, 0.5, 0.155], ["N", "2c", 0, 0.5, 0.7564], ["H", "4e", 0.2127, 0.7127, 0.164], ["H", "4e", 0.2115, 0.7115, 0.7493], ["H", "4e", 0.2228, 0.7228, 0.3711], ["H", "4e", 0.2224, 0.7224, 0.5397], ["Cd", "2c", 0, 0.5, 0.9592], ["C", "2c", 0, 0.5, 0.3929], ["C", "2c", 0, 0.5, 0.5185], ["C", "4e", 0.1186, 0.6186, 0.2132], ["C", "4e", 0.1183, 0.6183, 0.6985], ["C", "4e", 0.1227, 0.6227, 0.3305], ["C", "4e", 0.1228, 0.6228, 0.5809], ["O", "8f", 0.0166, 0.8268, 0.9256], ["S", "2a", 0, 0, 0]], "relaxed_in": "r²SCAN+rVV10", "starting_structure": "a measured one from the Crystallography Open Database"}, "ground_state": {"method": "r²SCAN+rVV10", "program": "dft", "energy_above_hull_meV_per_atom": 237, "magnetic_order": "none"}, "notes_on_the_results": {"notes": ["Two bands meet at the conduction bottom.", "The valence band comes within 0.02 eV of its top at M too.", "Holes, whose edge lies at A: 1.36 mₑ in the ab plane and over 310 along c, with a harmonic mean of 2.03. Their band comes within 0.02 eV of that edge at M, where the gap counts as direct. Their density-of-states mass, with all bands and valleys, is 4.25 mₑ. Two bands meet at the edge."], "on_the_method": {"known_error": "We have no test on bands as narrow as its electrons', whose masses depend strongly on the functional, and whose real carriers often hop as small polarons, while in our tests the holes' masses of nine semiconductors were 13% off HSE06's."}}, "run_times": {"this_property": ["r²SCAN+rVV10 single point with band energies, 5 runs (52 atoms, 16 k-points): from 22 s (bands at 18 k-points) to 2.4 min (bands at 320 k-points) on 16 vCPUs (AMD EPYC), summing to 7.2 min.", "r²SCAN+rVV10 single point with band energies (52 atoms, 16 k-points, bands at 1 k-point): 27 s on 4 vCPUs (AMD EPYC).", "BoltzTraP2, band interpolation and Boltzmann transport (52 atoms, 8 bands, 266 irreducible k-points): 4 s on 4 vCPUs (AMD EPYC).", "Together these used 1.9 vCPU-hours."]}}